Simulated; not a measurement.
{"formula": "CoIr", "space_group": "Pnma", "property": "orbital make-up of the electronic states", "method": {"name": "r²SCAN, with Löwdin's projections of the states", "program": "our DFT code", "known_error": "In our tests on 61 crystals, our DFT code and VASP agreed within 0.05 eV on a centre and 1 point on a share nine times in ten, but another choice of orbitals often changes a share by 10 to 60% of itself, and typically moves a centre by 0.1 eV, or by 0.3 for an early metal's d and 0.7 for a metal's p."}, "notes": ["Our DFT code projects the states on free atoms' orbitals, made orthogonal by Löwdin's method, and our own script averages over energy, so counts and shares are approximate.", "A shell's centre is the mean energy of the middle 80% of its filled states, over all its element's atoms, and its marks are the means around their 10% and 90% points. Its count includes its share of the bonds, so a formally empty shell has one too.", "Energies are from the Fermi level, and states are counted down to −12 eV. A shell may have gaps between its marks, so its centre is a mean and needn't be a level. Weight in a distant band can pull a mark far out, and the centre too.", "Densities of states are of both spins, and are converged to about 5%, except beside narrow peaks and in dips. Those at the Fermi level are averaged over about 0.1 eV, so beside a steep edge they take in its tail.", "The rest of the states lies in shells that aren't named, such as most elements' outer s, or in no orbital, as between the atoms. Most metals' empty p shells aren't projected on, so their neighbours' counts and shares take in part of that weight.", "These states are calculated without spin–orbit coupling, which would split Ir 5d.", "The remaining notes are on the crystal's structure and ground state.", "r²SCAN puts the magnetic metals Cr, Fe and Co too low in energy beside many of their compounds, so one that has been made can seem unstable, most of all where that element is among its competing phases.", "r²SCAN can give a metal moments that are too large, or that the real one lacks, and can choose the wrong order."], "caution": "The crystal's structure or ground state is in some doubt; see the notes after the results.", "values": {"filled_shells": {"Co 3d": {"electrons_per_atom": 7.7, "centre_eV": -2.74, "lower_mark_eV": -5.3, "upper_mark_eV": -0.8}, "Ir 5d": {"electrons_per_atom": 7.9, "centre_eV": -3.87, "lower_mark_eV": -6.4, "upper_mark_eV": -0.9}}, "states_at_the_fermi_level_per_eV_per_atom": 1.09, "mean_states_per_eV_per_atom_in_ranges_from_the_fermi_level": {"−1.5 to 0 eV": 1.19, "−0.3 to 0 eV": 0.91, "0 to 0.3 eV": 1.19, "0 to 1.5 eV": 1.14}, "shares_at_the_fermi_level_percent": {"Ir 5d": 49, "Co 3d": 45, "the rest": 5}, "states_at_the_fermi_level_per_eV_per_atom_of_its_element": {"Co 3d": 0.99, "Ir 5d": 1.08}}, "structure": {"cell": {"a": 4.556, "b": 4.218, "c": 5.258}, "sites": [["Co", "4c", 0.0796, 0.25, 0.1247], ["Ir", "4c", 0.0858, 0.25, 0.6265]], "relaxed_in": "r²SCAN", "starting_structure": "a calculated one from the Alexandria database"}, "ground_state": {"method": "r²SCAN", "program": "our DFT code", "energy_above_hull_meV_per_atom": 49, "magnetic_order": "ferromagnetic"}, "notes_on_the_results": {"notes": ["Within 1.5 eV of the Fermi level the density of states, per eV and atom and averaged over about 0.1 eV, is highest (1.51) at −1.10 eV. Within 1.5 eV of the Fermi level it is lowest (0.81) at the upper end of that range.", "The remaining notes are on the crystal's structure and ground state.", "Another structure of this formula, one from the Materials Project in space group P-6m2, lies 38 meV per atom below the crystal."]}, "run_times": {"this_property": ["Our DFT code, r²SCAN single point with density of states (8 atoms, 504 k-points, 3,120-point k-mesh for the density of states, spin-polarised): 53 s on 16 vCPUs (AMD EPYC)."]}}